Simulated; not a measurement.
{"material": "In(101) on La₂SiO₅(100) (X1 oxyorthosilicate structure)", "family": "metal films on oxides and halides", "design": {"metal": "In(101)", "substrate": "La2SiO5(100)"}, "interface": "In(101) on La₂SiO₅(100) (X1 oxyorthosilicate structure)", "metal_structure": "body-centred tetragonal", "model": "A clean film on a clean face, at 0 K. It is strained to a common cell with at least six of its atoms to a layer, and never to a smaller one or a multiple of that, even where the two lattices match, so it usually meets the face at many different sites. The work of adhesion is the work to part them, or twice the metal's surface energy if that is less. The contact angle follows from it by the Young–Dupré equation.", "method": "r²SCAN+rVV10 with PAW at 450 eV, in the DFT code. The learned potential PET-MAD searched for the face's reconstruction and the film's placing, and DFT relaxed the lowest that it found, with the ceramic's lower half held and the film's outer layers rigid. There is no dipole correction. Each material's crystal and surface energy, and an insulator's band edges, were calculated once beforehand, and aren't among this design's timed runs.", "check_against_measurements": {"summary": "The work of adhesion was compared with published wetting, mostly read at second hand (Harding 1970, Ogino 1973, Li 1992, Gladkikh 2015, and others). Nearly all is of liquid drops, whose works were divided by 0.78, the median ratio of the liquids' measured tensions to the calculated surface energies. On 46 pairs, changes were 0.73 J/m² off, against 0.84 for predicting none, but changes of substrate alone were no better than predicting none, and Fe, Co and Ni on silica came out about 1 J/m² too low. So the least change is supported only for a change of metal. A single contact angle, fitted to all pairs, does better, at 0.60. Pairs that reacted in the laboratory were left out, though some are allowed here, such as Ti on MgO. The angle was not scored, and the height and the barrier are unchecked. Three pairs that were found later, on Y₂O₃ and BaTiO₃, were missed by 0.4 to 0.6 J/m², and leave those figures nearly as they are. Only 16 of the listed crystals were compared, so the rest are unchecked, as are films of Sb, Bi and compounds.", "properties": {"work of adhesion": {"bar": "missed, with an error in a change of 0.73 J/m² where at most 0.45 was allowed, and 73% of signs right where 80% were needed", "least_change_taken_as_resolved": "0.8 J/m²"}}, "failed": {"a work of adhesion's change between two substrates": "an error in a change of 0.68 J/m², against a bar of 0.45 and 0.60 for predicting no change"}}, "known_limit": "The work to part is the strained film's, while the metal's surface energy is the unstrained one. The contact angle, the cap on the work of adhesion and any interface energy therefore mix the two, and may be biased where the strain changes the film's area by over 5%, as it does in this cell. The size of that bias wasn't calculated.", "warnings": ["To fit the cell, the film is strained by over 7% in one direction, far more than a thick film would hold. The work to part is that strained film's, while the metal's surface energy, which sets the contact angle and caps the work of adhesion, is the unstrained one."], "caution": "Some of these results are doubtful; see the notes after them.", "work_of_adhesion_J_per_m2": 0.86, "work_to_part_J_per_m2": 0.86, "work_to_part_before_sides_relax_J_per_m2": 1.13, "work_to_part_by_PET_MAD_J_per_m2": 0.61, "given_back_as_sides_relax_J_per_m2": {"film": 0.02, "ceramic": 0.24}, "contact_angle_degrees": 48, "metal_surface_energy_J_per_m2": 0.52, "ceramic_surface_energy_mean_of_both_faces_J_per_m2": 1.08, "first_layer_above_highest_ceramic_atom_angstrom": 2.78, "first_layer_to_nearest_ceramic_atom": {"In–O": {"least_angstrom": 2.21, "mean_angstrom": 3.2, "film_atoms": 12, "film_atoms_near_the_least": 4, "near_means_within_angstrom": 0.35}, "In–La": {"least_angstrom": 3.57, "mean_angstrom": 3.73, "film_atoms": 12, "film_atoms_near_the_least": 11, "near_means_within_angstrom": 0.35}, "In–Si": {"least_angstrom": 3.33, "mean_angstrom": 4.0, "film_atoms": 12, "film_atoms_near_the_least": 4, "near_means_within_angstrom": 0.35}}, "in_the_top_angstrom_of_a_cell_of_the_bare_face": "6 O, 2 La and 2 Si", "area_angstrom2": 104.9, "film_principal_strains": [0.0186, -0.0961], "angle_as_laid_between_film_shortest_in_plane_bond_and_face_shortest_repeat_degrees": 12.0, "k_mesh": [3, 3, 1], "electron_barrier_with_HSE06_edges_eV": 2.27, "ceramic_HSE06_gap_on_its_mesh_eV": 6.28, "barrier_range_over_the_middle_atoms_eV": 0.58, "barrier_definition": "The bulk's HSE06 conduction edge, lined up on the electrostatic potential at the slab's middle atoms, less the slab's r²SCAN+rVV10 Fermi level. The range is the span of those atoms' line-ups. That span is between single sites of a thin, relaxed slab, and isn't the mean's error. In 173 test designs the innermost atoms alone moved the mean by at most about 0.25 eV.", "bulk_HSE06_and_r2SCAN_edges_seconds_on_16_CPUs": 377, "crystals": ["La₂SiO₅ is indexed in P21/c, with a = 9.288 Å, b = 7.463 Å, c = 7.031 Å, β = 108.5°, as DFT relaxed it. It started from the Materials Project's entry mp-5152, which PET-MAD relaxed first."], "structure_relaxed_by_PET_MAD": {"cell_angstrom": [[-7.463, 7.031, 0.0], [-7.463, -7.031, 0.0], [0.0, 0.0, 29.361]], "elements": ["O", "O", "O", "O", "La", "La", "La", "La", "O", "O", "O", "O", "Si", "Si", "Si", "Si", "O", "O", "O", "O", "O", "O", "O", "O", "O", "O", "O", "O", "La", "La", "La", "La", "La", "La", "La", "La", "O", "O", "O", "O", "O", "O", "O", "O", "O", "O", "O", "O", "Si", "Si", "Si", "Si", "O", "O", "O", "O", "La", "La", "La", "La", "O", "O", "O", "O", "In", "In", "In", "In", "In", "In", "In", "In", "In", "In", "In", "In", "In", "In", "In", "In", "In", "In", "In", "In", "In", "In", "In", "In", "In", "In", "In", "In", "In", "In", "In", "In", "In", "In", "In", "In", "In", "In", "In", "In", "In", "In", "In", "In", "In", "In", "In", "In"], "positions_angstrom": [[-9.522, -3.655, 5.5], [-9.522, 3.376, 5.5], [-9.131, -0.139, 5.501], [-1.668, -0.139, 5.501], [-4.406, 3.272, 5.561], [-4.406, -3.76, 5.561], [-14.246, -0.244, 5.561], [-6.784, -0.244, 5.561], [-11.643, -1.433, 5.518], [-4.18, -1.433, 5.518], [-7.01, 2.082, 5.517], [-7.01, -4.949, 5.517], [-8.054, -3.838, 6.141], [-8.054, 3.194, 6.141], [-10.6, -0.322, 6.142], [-3.137, -0.322, 6.142], [-4.153, 1.001, 6.192], [-11.616, 1.001, 6.192], [-7.038, 4.517, 6.192], [-7.038, -2.514, 6.192], [-8.333, -4.089, 7.774], [-8.333, 2.943, 7.774], [-10.321, -0.572, 7.774], [-2.858, -0.572, 7.774], [-14.023, -0.21, 7.823], [-6.56, -0.21, 7.823], [-4.633, 3.306, 7.822], [-4.633, -3.725, 7.822], [-4.654, 0.99, 8.697], [-12.117, 0.99, 8.697], [-6.54, 4.506, 8.697], [-6.54, -2.526, 8.697], [-0.964, 0.751, 8.956], [-8.421, 0.752, 8.969], [-10.233, -2.762, 8.959], [-10.23, 4.264, 8.956], [-2.821, 1.969, 9.833], [-10.28, 1.967, 9.836], [-8.376, -1.548, 9.841], [-8.375, 5.48, 9.837], [-12.142, -1.298, 9.907], [-4.677, -1.3, 9.899], [-6.509, 2.222, 9.92], [-6.519, -4.808, 9.903], [-7.967, -6.243, 11.495], [-7.955, 0.785, 11.512], [-10.698, -2.726, 11.508], [-3.23, -2.728, 11.503], [-11.751, -1.438, 11.508], [-4.287, -1.445, 11.498], [-6.902, 2.074, 11.523], [-6.916, -4.954, 11.502], [-7.948, -3.772, 11.962], [-7.941, 3.258, 11.973], [-10.715, -0.253, 11.958], [-3.258, -0.256, 11.955], [-8.414, -1.485, 12.167], [-8.408, 5.556, 12.162], [-2.805, 2.032, 12.156], [-10.248, 2.038, 12.166], [-5.684, 5.449, 12.32], [-5.686, -1.598, 12.304], [-5.507, 1.929, 12.338], [-12.981, 1.928, 12.31], [-10.763, -0.022, 15.338], [-15.348, 0.319, 15.414], [-15.382, -3.567, 15.244], [-10.808, 3.805, 15.407], [-12.943, 1.867, 14.516], [-18.24, 3.876, 15.367], [-18.221, -0.054, 15.354], [-13.184, 5.413, 14.515], [-15.3, 3.504, 15.473], [-13.213, -1.618, 14.544], [-20.356, 1.917, 14.576], [-7.827, 0.333, 15.387], [-12.21, -0.663, 18.125], [-15.256, -1.298, 18.062], [-8.461, 2.835, 18.183], [-11.57, 2.276, 18.068], [-14.646, 1.68, 18.146], [-17.807, 1.165, 18.157], [-10.912, 5.251, 18.13], [-13.984, 4.637, 18.138], [-17.099, 4.047, 18.183], [-12.772, -3.597, 18.042], [-13.463, 7.566, 18.06], [-9.114, -0.072, 18.153], [-12.131, -0.64, 21.162], [-15.241, -1.226, 21.162], [-8.4, 2.875, 21.162], [-11.51, 2.289, 21.162], [-14.619, 1.704, 21.162], [-17.729, 1.118, 21.162], [-10.888, 5.219, 21.162], [-13.997, 4.633, 21.162], [-17.107, 4.047, 21.162], [-20.216, 3.461, 21.162], [-13.375, 7.563, 21.162], [-16.485, 6.977, 21.162], [-12.934, 1.174, 23.861], [-16.044, 0.589, 23.861], [-16.666, -2.341, 23.861], [-12.313, 4.104, 23.861], [-15.422, 3.518, 23.861], [-18.532, 2.932, 23.861], [-19.154, 0.003, 23.861], [-14.8, 6.448, 23.861], [-17.91, 5.862, 23.861], [-13.556, -1.755, 23.861], [-21.641, 2.346, 23.861], [-9.825, 1.76, 23.861]]}, "structure_relaxed_by_DFT": {"cell_angstrom": [[-7.463, 7.031, 0.0], [-7.463, -7.031, 0.0], [0.0, 0.0, 29.361]], "elements": ["O", "O", "O", "O", "La", "La", "La", "La", "O", "O", "O", "O", "Si", "Si", "Si", "Si", "O", "O", "O", "O", "O", "O", "O", "O", "O", "O", "O", "O", "La", "La", "La", "La", "La", "La", "La", "La", "O", "O", "O", "O", "O", "O", "O", "O", "O", "O", "O", "O", "Si", "Si", "Si", "Si", "O", "O", "O", "O", "La", "La", "La", "La", "O", "O", "O", "O", "In", "In", "In", "In", "In", "In", "In", "In", "In", "In", "In", "In", "In", "In", "In", "In", "In", "In", "In", "In", "In", "In", "In", "In", "In", "In", "In", "In", "In", "In", "In", "In", "In", "In", "In", "In", "In", "In", "In", "In", "In", "In", "In", "In", "In", "In", "In", "In"], "positions_angstrom": [[-9.522, -3.655, 5.5], [-9.522, 3.376, 5.5], [-9.131, -0.139, 5.501], [-1.668, -0.139, 5.501], [-4.406, 3.272, 5.561], [-4.406, -3.76, 5.561], [-14.246, -0.244, 5.561], [-6.784, -0.244, 5.561], [-11.643, -1.433, 5.518], [-4.18, -1.433, 5.518], [-7.01, 2.082, 5.517], [-7.01, -4.949, 5.517], [-8.054, -3.838, 6.141], [-8.054, 3.194, 6.141], [-10.6, -0.322, 6.142], [-3.137, -0.322, 6.142], [-4.153, 1.001, 6.192], [-11.616, 1.001, 6.192], [-7.038, 4.517, 6.192], [-7.038, -2.514, 6.192], [-8.333, -4.089, 7.774], [-8.333, 2.943, 7.774], [-10.321, -0.572, 7.774], [-2.858, -0.572, 7.774], [-14.023, -0.21, 7.823], [-6.56, -0.21, 7.823], [-4.633, 3.306, 7.822], [-4.633, -3.725, 7.822], [-4.654, 0.99, 8.697], [-12.117, 0.99, 8.697], [-6.54, 4.506, 8.697], [-6.54, -2.526, 8.697], [-0.964, 0.746, 8.952], [-8.421, 0.748, 8.964], [-10.234, -2.769, 8.958], [-10.233, 4.26, 8.958], [-2.823, 1.967, 9.83], [-10.281, 1.967, 9.831], [-8.372, -1.548, 9.83], [-8.373, 5.48, 9.829], [-12.143, -1.298, 9.893], [-4.681, -1.299, 9.892], [-6.502, 2.221, 9.905], [-6.516, -4.811, 9.884], [-7.955, -6.249, 11.483], [-7.944, 0.782, 11.498], [-10.702, -2.731, 11.494], [-3.238, -2.733, 11.494], [-11.748, -1.438, 11.494], [-4.291, -1.446, 11.493], [-6.895, 2.073, 11.507], [-6.908, -4.957, 11.484], [-7.939, -3.775, 11.945], [-7.934, 3.257, 11.956], [-10.709, -0.256, 11.944], [-3.261, -0.259, 11.951], [-8.396, -1.489, 12.155], [-8.397, 5.551, 12.157], [-2.804, 2.03, 12.158], [-10.249, 2.032, 12.163], [-5.681, 5.46, 12.308], [-5.692, -1.595, 12.298], [-5.502, 1.936, 12.326], [-12.969, 1.932, 12.287], [-10.801, 0.058, 15.459], [-15.378, 0.337, 15.386], [-15.342, -3.513, 15.286], [-10.782, 3.82, 15.377], [-12.967, 1.903, 14.498], [-18.244, 3.901, 15.352], [-18.265, -0.03, 15.404], [-13.188, 5.409, 14.52], [-15.311, 3.517, 15.504], [-13.19, -1.568, 14.531], [-20.367, 1.935, 14.567], [-7.847, 0.35, 15.367], [-12.231, -0.648, 18.149], [-15.274, -1.289, 18.045], [-8.456, 2.824, 18.171], [-11.55, 2.284, 18.057], [-14.636, 1.681, 18.122], [-17.793, 1.191, 18.163], [-10.9, 5.254, 18.113], [-13.97, 4.632, 18.137], [-17.118, 4.075, 18.17], [-12.784, -3.584, 18.029], [-13.439, 7.563, 18.047], [-9.079, -0.079, 18.156], [-12.134, -0.645, 21.151], [-15.243, -1.231, 21.151], [-8.402, 2.87, 21.151], [-11.512, 2.284, 21.151], [-14.622, 1.699, 21.151], [-17.731, 1.113, 21.151], [-10.89, 5.214, 21.151], [-14.0, 4.628, 21.151], [-17.109, 4.042, 21.151], [-20.219, 3.456, 21.151], [-13.378, 7.558, 21.151], [-16.487, 6.972, 21.151], [-12.937, 1.17, 23.85], [-16.047, 0.584, 23.85], [-16.668, -2.346, 23.85], [-12.315, 4.099, 23.85], [-15.425, 3.513, 23.85], [-18.534, 2.927, 23.85], [-19.156, -0.002, 23.85], [-14.803, 6.443, 23.85], [-17.912, 5.857, 23.85], [-13.559, -1.76, 23.85], [-21.644, 2.342, 23.85], [-9.828, 1.756, 23.85]]}, "notes_on_the_results": {"warnings": ["The first layer's atoms have moved sideways against one another by 1.1 Å in rms, so that layer has turned or rearranged under the rest of the film, and the results are for that structure. In PET-MAD this placing takes 0.61 J/m² to part, against a median of 0.54 for all 16."]}, "run_times": ["search of a film's placings with PET-MAD (112 atoms): 118 s on 16 vCPUs (Intel Xeon).", "r²SCAN+rVV10 relaxation of a slab, 5 runs (48 to 112 atoms): 91 to 465 s each on 16 vCPUs (Intel Xeon).", "r²SCAN+rVV10 levels of a slab (112 atoms): 71 s on 16 vCPUs (AMD EPYC)."]}